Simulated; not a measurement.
{"formula": "CaAg5In2", "space_group": "Immm", "property": "electric field gradients and quadrupole couplings", "method": {"name": "r²SCAN", "program": "dft", "known_error": "In our tests on 74 crystals, 83 quadrupole couplings of various elements lay typically 10% from the measured ones, and within 25% four times in five, though small ones can be far off."}, "notes": ["The gradients are for atoms at rest. Vzz is the tensor's principal value of largest size. A coupling is the size of eQVzz/h, for the isotope's tabulated quadrupole moment Q (Stone, IAEA, INDC(NDS)-0833, 2021). A site's number counts its element's sites in the structure's order.", "Spin–orbit coupling is left out, which can move the gradients at and beside In. In our tests it moved some heavy elements' by next to nothing, and Bi's in Bi₂Se₃ by over half."], "caution": "Some of these results are doubtful; see the notes after them.", "values": {"sites": {"Ca": {"Vzz_1e21_V_per_m2": 1.06, "asymmetry": 0.95, "isotope": "43Ca", "quadrupole_coupling_size_MHz": 1.04, "highest_NQR_line_MHz": 0.201}, "Ag1": {"Vzz_1e21_V_per_m2": -2.92, "asymmetry": 0.79}, "Ag2": {"Vzz_1e21_V_per_m2": -4.36, "asymmetry": 0.56}, "In": {"Vzz_1e21_V_per_m2": 10.0, "asymmetry": 0.98, "isotope": "115In", "quadrupole_coupling_size_MHz": 187, "highest_NQR_line_MHz": 28.5}}}, "structure": {"cell": {"a": 3.883, "b": 7.768, "c": 11.531}, "sites": [["Ca", "2a", 0, 0, 0], ["Ag", "2d", 0.5, 0, 0.5], ["Ag", "8l", 0, 0.1946, 0.3759], ["In", "4j", 0.5, 0, 0.2436]], "relaxed_in": "r²SCAN", "starting_structure": "a calculated one from the Alexandria database"}, "ground_state": {"method": "r²SCAN", "program": "dft", "energy_above_hull_meV_per_atom": 96, "magnetic_order": "none"}, "notes_on_the_results": {"notes": ["By Löwdin's projections, In's p orbital along the axis of Vzz holds 0.72 electrons, and the two across it 0.91 each on average. These counts move charge from anions to cations, so they compare only between sites with like neighbours, and to about 0.03 electron. In our tests an imbalance of under 0.2 electron followed the gradient poorly.", "At Ca, Ag1 and Ag2, a coarser mesh of k-points may change the gradient by up to a quarter, or by 0.04 × 10²¹ V/m² where it is small.", "Where the asymmetry is near 1, Vzz's sign and axis say little."]}, "run_times": {"this_property": ["r²SCAN single point with electric field gradients, 2 runs (8 atoms): 7 s (1,080 k-points) and 15 s (2,304 k-points) on 16 vCPUs (AMD EPYC).", "r²SCAN single point (8 atoms, 576 k-points): 23 s on 4 vCPUs (AMD EPYC).", "Together these used 7.4 vCPU-minutes."]}}